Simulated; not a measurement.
{"formula": "ZrCu2Zn", "space_group": "Fm-3m", "property": "dilute substitutional solute", "of": {"solute": "Rh"}, "method": {"name": "r²SCAN supercell, relaxed in a fixed cell and corrected for its strain", "program": "dft", "known_error": "In pure non-magnetic metals, plain r²SCAN missed 22 measured heats of solution by 0.13 eV on average and up to 0.5, 32 changes of volume by 0.6 Å³ and up to 3.8, with transition metals' the worst, and 18 bindings with a vacancy by 0.07 eV and up to 0.2, and all three heats at saturation were 0.3 to 0.7 eV too high; no compound was checked."}, "notes": ["One atom of Rh took the place of one of Cu or Zn or Zr in a supercell of 64 atoms that repeats every 10.7 Å, and the atoms were relaxed in the fixed cell. Each of three unlike sites was calculated."], "structure": {"cell": {"a": 6.16}, "sites": [["Zr", "4a", 0, 0, 0], ["Cu", "8c", 0.25, 0.25, 0.25], ["Zn", "4b", 0.5, 0.5, 0.5]], "relaxed_in": "r²SCAN", "starting_structure": "a measured one from the Crystallography Open Database"}, "values": {"replaces": "Cu", "heat_of_solution_from_its_element_eV": -0.71, "chemical_potential_of_the_replaced_atom_for_that_heat_from_its_element_eV": -0.11, "heat_of_solution_at_saturation_eV": 0.66, "change_of_volume_Å3_per_solute_atom": 3.0}, "ground_state": {"method": "r²SCAN", "program": "dft", "energy_above_hull_meV_per_atom": 0, "magnetic_order": "none"}, "notes_on_the_results": {"notes": ["Its heat of solution on Cu is −0.71 eV, counted from fcc Rh (space group Fm-3m), so dissolving it gives off heat. That is for the growth of the host that favours the solute most, with a chemical potential, counted from the element at 0 K, of −0.11 eV for Cu, in equilibrium with solid Zr₁₄Cu₅₁ from the Materials Project and solid Zr₃Cu₂Zn₄ from our own calculations. The heat would be −0.26 eV on Zn and 0.92 eV on Zr, in the growth that favours each. So those differences needn't be site preferences. The Rh prefers the site of Cu to that of Zn by 0.45 eV where the host is grown poorest in Cu or Zn, and the site of Cu to that of Zn by 0.50 eV where it is poorest in Zr. At saturation the heat on Cu is 0.66 eV, with chemical potentials, counted from the elements at 0 K, of −1.30 eV for Rh and −0.04 eV for Cu, in equilibrium with solid Zr₁₄Cu₅₁ from the Materials Project, solid Zr₆Cu₇Zn₁₆ from the Materials Project and solid ZrRhZn from Alexandria. That heat depends on how stable solid ZrRhZn really is, for which only a predicted structure was used. The higher the heat at saturation, the less dissolves.", "With the Rh on Cu, relaxing moves the nearest atoms: 4 Zr by 0.03 Å outwards; 4 Zn by 0.04 Å outwards; 6 Cu by 0.03 Å inwards. The Rh stays on the site, and as nearest neighbours has 4 Zr at 2.70 Å, 4 Zn at 2.71 Å and 6 Cu at 3.05 Å. By the cell's stress and the host's bulk modulus, each atom of Rh would swell the crystal by 3.0 Å³, or 21% of a mean atom's volume. The Rh has next to no moment.", "On Zn the Rh would change the volume by −0.3 Å³, and has 8 Cu at 2.74 Å and 6 Zr at 3.00 Å. On Zr it would change the volume by −6.6 Å³, and has 8 Cu at 2.53 Å and 6 Zn at 3.11 Å.", "No site between the atoms was calculated. Each cell was relaxed again after the Rh had been pushed 0.3 Å off its place, so that no symmetry could hold it. That gained no more than 0.02 eV. A lower form may still have been missed. Zero-point motion and the entropy of vibrations are left out."]}, "run_times": {"this_property": ["Choice of a supercell: 3 s on 16 vCPUs (AMD EPYC).", "r²SCAN single point, 3 runs (4 atoms, 3,456 k-points): 8 to 9 s each on 4 vCPUs (AMD EPYC), summing to 25 s.", "r²SCAN single point, 6 runs (64 atoms): from 23 s (3×3×3 k-mesh, spin-polarised) to 75 s (6×6×6 k-mesh) on 16 vCPUs (AMD EPYC), summing to 4.3 min.", "r²SCAN relaxation in a fixed cell, 9 runs (64 atoms, 3×3×3 k-mesh): from 16 s (3 steps) to 4.2 min (10 steps) on 16 vCPUs (AMD EPYC), summing to 11 min.", "Together these used 4.1 vCPU-hours.", "Its runs, timed or not, include those on the perfect crystal, but not any shared ones behind its elements' energies and its competing phases."]}}